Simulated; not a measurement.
{"formula": "Cs2(UO2)2(SO4)3", "space_group": "P-42_1m", "property": "Bader charges", "method": {"name": "r²SCAN, with Bader's analysis of the density", "program": "our DFT code", "known_error": "In our tests on over 100 crystals, our DFT code's and VASP's mean charges of an element differed by 0.01 e in the median, and by about 0.3 e at most, in perchlorates, where our DFT code's match a calculation with all the electrons."}, "notes": ["Sites are numbered by element in the order of the structure's list, and are given only where an element's atoms differ by 0.05 e or more.", "A Bader charge is not an oxidation state: in a salt it's usually smaller, and in an alloy it also counts how the atoms share the space.", "Our own script averages the atoms' charges, and gives any maximum of the density on a bond between two like atoms of a non-metal or metalloid to those atoms.", "The values leave out spin–orbit coupling.", "The remaining notes are on the crystal's structure and ground state.", "Where empty 5f levels set the gap, that in r²SCAN can be far narrower than a hybrid functional's, and we haven't tested it against measurement.", "With spin–orbit coupling a gap in r²SCAN is usually too narrow, so it needn't be nearer the real one than the gap without."], "caution": "The crystal's structure or ground state is in some doubt; see the notes after the results.", "values": {"mean_charges_e": {"Cs": 0.94, "U": 3.14, "S": 4.09, "O": -1.28}, "charges_of_unlike_sites_e": {"S1": 4.13, "S2": 4.07, "O1": -0.89, "O2": -1.41, "O3": -0.93, "O4": -1.39, "O5": -1.4, "O6": -1.41}, "mean_basin_volumes_Å3": {"Cs": 38.6, "U": 14.6, "S": 3.5, "O": 16.5}}, "structure": {"cell": {"a": 9.689, "c": 8.188}, "sites": [["Cs", "2a", 0, 0, 0], ["Cs", "2c", 0, 0.5, 0.135], ["U", "4e", 0.1941, 0.6941, 0.6373], ["S", "2b", 0, 0, 0.5], ["S", "4e", 0.3329, 0.8329, 0.2528], ["O", "4e", 0.1113, 0.6113, 0.4727], ["O", "4e", 0.2431, 0.7431, 0.1604], ["O", "4e", 0.2765, 0.7765, 0.8049], ["O", "4e", 0.3161, 0.8161, 0.432], ["O", "8f", 0.0188, 0.3055, 0.7889], ["O", "8f", 0.0827, 0.09, 0.3928]], "relaxed_in": "r²SCAN", "starting_structure": "a measured one from the Crystallography Open Database"}, "ground_state": {"method": "r²SCAN", "program": "our DFT code", "energy_above_hull_meV_per_atom": 0, "magnetic_order": "none"}, "notes_on_the_results": {"notes": ["The remaining notes are on the crystal's structure and ground state.", "The ground state's band edges weren't searched for again with spin–orbit coupling, so its gap with that may be too wide."]}, "run_times": {"this_property": ["Our DFT code, r²SCAN single point with Bader charges (46 atoms, 54 k-points): 54 s on 16 vCPUs (AMD EPYC)."]}}